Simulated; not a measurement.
{"material": "Hf0.5Zr0.5O2 with Sn on 18.8% of the cation sites, stress-free", "wanted": "its permittivity, stiffness and piezoelectric constants", "series": ["Hf0.5Zr0.5O2 with 6 X on cation sites, in a cell of 32 formula units, stress-free: the element X changes", "Hf0.5Zr0.5O2 with n Sn on cation sites, in a cell of 32 formula units, stress-free: the number n changes", "Fluorite oxides with 6 Sn on cation sites, in a cell of 32 formula units, stress-free: the host changes"], "method": "Plane-wave PAW DFT in our DFT code, at 0 K, in a neutral periodic cell of 32 formula units, Hf13Zr13Sn6O64, with a smooth cutoff centred at 570 eV (510 in HSE06). Structures were searched with the learned potential PET-MAD, and relaxed on the forces of r²SCAN+rVV10. The cations are in one fixed quasi-random arrangement. The search for the tetragonal phase leans against forms in which Hf and Zr lose their eighth bond, so such a form can lie lower. The cell's edges are relaxed and its angles held, but for the monoclinic one. Values in r²SCAN, PBEsol, LDA and HSE06 are each relaxed again in that functional, on its own lattice. Gaps are between the last filled and the first empty level on four k-points that include Γ, after a search for lower electronic states. Optical permittivities and Born charges are by perturbation theory, on k-points that our DFT code refines. The ions' harmonic response, the stiffness and the Berry phases are by finite differences on the k-point (¼, ¼, ¼), and in HSE06 on those four points.", "definitions": "Permittivities are relative and at fixed strain, stiffnesses are at fixed field, and piezoelectric constants are the proper ones. All are those of one domain, with no part from moving walls, hopping defects or a change of phase. Axes 1, 2 and 3 are x, y and z, which lie along or near each cell's a, b and c. In the polar phase a is the long axis, and c points along the polarisation as counted from the fluorite structure. The tetragonal phase has a cell like the fluorite's, and its fourfold axis is that of its largest shift, which is usually a. d33f is along c, with the plane across it clamped. A mean is a third of the trace. The effective polar frequency is that at which one vibration with all the Born charges' strength would give the ions' part of the permittivity. The shifts are means along axis 3, for a field or a strain along it, and linearity is tested only there. Coordinations are Hoppe's effective ones.", "known_errors": ["Mean errors of r²SCAN+rVV10 against measurements at room temperature, with marks that were set beforehand: monoclinic and polar fluorites' static permittivity, 17% on 4 values (mark 25%); bulk yttria-stabilised zirconia's static permittivity, 21% on 4 values (mark 20%) and 44% on 1 change with doping, which misses; doped tetragonal and cubic films' static permittivity, 41% on 6 values (mark 25%), which misses; yttria-stabilised zirconia's optical permittivity, 9% on 1 value (mark 10%).", "For HfO2 and its alloys alone, the sizes were off by these amounts: static permittivity −31 to +145% (8 values).", "For ZrO2 and its alloys alone, the sizes were off by these amounts: static permittivity −11 to +27% (6 values); optical permittivity +9% (1 value).", "Laboratories differ by up to about half on these permittivities. Stiffnesses, piezoelectric constants, strained films and uncompensated vacancies weren't checked against measurements.", "Against denser k-meshes, in one or two doped cells, the semilocal permittivities, stiffnesses and e33 moved by 0.2% at most, and the shears' e by under 2%, but the one k-point splits tetragonal HfO2's two equal principal values by up to 6%.", "In 16 polar cells VASP, along our DFT code's patterns of shifts, differed on average by 2.9% in the ions' part of ε33, 3.7% in e33 and 0.6% in C33.", "In 3 doped hafnias, the standard deviation between two or three quasi-random arrangements was 0 to 2% in the monoclinic phase's mean static permittivity, 1 to 5% in the polar one's, 18 to 39% in the tetragonal one's and 7 to 43% in e33.", "In 5 doped zirconias, the standard deviation between two or three quasi-random arrangements was 0 to 1% in the monoclinic phase's mean static permittivity, 1 to 10% in the polar one's, 2 to 7% in the tetragonal one's and 3 to 32% in e33."], "doubts": ["Some of these results are doubtful; see the notes after them."], "phases": {"polar orthorhombic (Pca2₁)": {"mean_static_permittivity": {"r²SCAN+rVV10": 23.2, "r²SCAN": 23.7, "PBEsol": 24.5, "LDA": 22.8, "HSE06": 23.6}, "static_permittivity_11_22_33": {"r²SCAN+rVV10": [18.8, 24.1, 26.6], "r²SCAN": [18.7, 24.8, 27.5], "PBEsol": [20.1, 26.0, 27.5], "LDA": [19.2, 24.2, 24.9], "HSE06": [18.0, 24.7, 28.0]}, "mean_optical_permittivity": {"r²SCAN+rVV10": 4.82, "r²SCAN": 4.77, "PBEsol": 5.29, "LDA": 5.29, "HSE06": 4.44}, "e33_C_per_m2": {"r²SCAN+rVV10": -2.68, "r²SCAN": -2.49, "PBEsol": -2.45, "LDA": -2.32, "HSE06": -2.79}, "e31_C_per_m2": {"r²SCAN+rVV10": -3.85, "r²SCAN": -4.13, "PBEsol": -3.54, "LDA": -2.69, "HSE06": -4.81}, "e32_C_per_m2": {"r²SCAN+rVV10": -2.33, "r²SCAN": -2.28, "PBEsol": -2.16, "LDA": -1.9, "HSE06": -2.44}, "e15_C_per_m2": {"r²SCAN+rVV10": -0.59, "r²SCAN": -0.67, "PBEsol": -0.54, "LDA": -0.38, "HSE06": -0.8}, "e24_C_per_m2": {"r²SCAN+rVV10": 0.33, "r²SCAN": 0.37, "PBEsol": 0.37, "LDA": 0.45, "HSE06": 0.24}, "d33_pm_per_V": {"r²SCAN+rVV10": -6.1, "r²SCAN": -5.9, "PBEsol": -5.2, "LDA": -4.5, "HSE06": -11.6}, "d31_pm_per_V": {"r²SCAN+rVV10": -15.9, "r²SCAN": -22.1, "PBEsol": -13.6, "LDA": -6.9, "HSE06": -48.2}, "d32_pm_per_V": {"r²SCAN+rVV10": -0.9, "r²SCAN": -0.1, "PBEsol": -0.9, "LDA": -1.2, "HSE06": 2.7}, "d15_pm_per_V": {"r²SCAN+rVV10": -9.1, "r²SCAN": -12.7, "PBEsol": -8.7, "LDA": -5.0, "HSE06": -21.6}, "d24_pm_per_V": {"r²SCAN+rVV10": 3.4, "r²SCAN": 4.2, "PBEsol": 4.3, "LDA": 5.0, "HSE06": 2.2}, "d33f_pm_per_V": {"r²SCAN+rVV10": -7.74, "r²SCAN": -7.17, "PBEsol": -7.28, "LDA": -6.43, "HSE06": -8.32}, "C11_C22_C33_GPa": {"r²SCAN+rVV10": [233, 373, 351], "r²SCAN": [185, 366, 349], "PBEsol": [243, 359, 341], "LDA": [319, 385, 364], "HSE06": [109, 361, 337]}, "C23_C13_C12_GPa": {"r²SCAN+rVV10": [105, 33, 89], "r²SCAN": [107, 20, 73], "PBEsol": [107, 47, 96], "LDA": [121, 80, 130], "HSE06": [101, -16, 48]}, "C44_C55_C66_GPa": {"r²SCAN+rVV10": [88, 68, 120], "r²SCAN": [87, 55, 110], "PBEsol": [82, 65, 113], "LDA": [88, 79, 126], "HSE06": [89, 39, 104]}, "Hill_bulk_and_shear_moduli_GPa": {"r²SCAN+rVV10": [150, 100], "r²SCAN": [133, 91], "PBEsol": [155, 94], "LDA": [190, 105], "HSE06": [97, 81]}, "gap_eV": {"r²SCAN+rVV10": 4.09, "r²SCAN": 4.15, "PBEsol": 3.35, "LDA": 3.42, "HSE06": 5.36}, "lattice_constants_A": {"r²SCAN+rVV10": [5.279, 5.027, 5.072], "r²SCAN": [5.322, 5.036, 5.093], "PBEsol": [5.272, 5.028, 5.07], "LDA": [5.214, 4.992, 5.024], "HSE06": [5.346, 5.026, 5.093]}, "what_explains_them_in_r²SCAN+rVV10": {"volume_per_cation_site_A3": 33.65, "density_g_per_cm3": 8.084, "by_element": {"Sn": {"coordination": 6.2, "bond_A": 2.102, "bader_charge_e": 2.6, "mean_born_charge_e": 4.53, "shift_against_O_pm_per_MV_per_cm": 1.0, "shift_against_O_pm_per_percent_of_strain": -2.34}, "Hf": {"coordination": 6.7, "bond_A": 2.129, "bader_charge_e": 2.73, "mean_born_charge_e": 5.21, "shift_against_O_pm_per_MV_per_cm": 0.89, "shift_against_O_pm_per_percent_of_strain": -1.51}, "Zr": {"coordination": 6.7, "bond_A": 2.143, "bader_charge_e": 2.69, "mean_born_charge_e": 5.3, "shift_against_O_pm_per_MV_per_cm": 0.91, "shift_against_O_pm_per_percent_of_strain": -1.51}, "O": {"coordination": 3.3, "bond_A": 2.129, "bader_charge_e": -1.35, "mean_born_charge_e": -2.56}}, "largest_shear_stress_that_the_held_shape_leaves_GPa": 0.6, "anions'_mean_polar_shift_A": 0.254, "effective_polar_frequency_per_cm": 296, "ions'_part_of_the_permittivity_33": {"linear": 21.8, "between fields of ±1 MV/cm": 21.8}, "with_the_ions_clamped": {"e33_C_per_m2": 0.56, "C33_GPa": 436}, "ions'_part_of_e33_C_per_m2": {"linear": -3.24, "between strains of ±0.5%": -3.24}}}, "tetragonal (P4₂/nmc)": {"mean_static_permittivity": {"r²SCAN+rVV10": 60.9, "r²SCAN": 75.9, "PBEsol": 52.1, "LDA": 65.8, "HSE06": 106.3}, "static_permittivity's_principal_values": {"r²SCAN+rVV10": [17.0, 60.6, 105.2], "r²SCAN": [16.8, 58.2, 152.8], "PBEsol": [18.1, 57.7, 80.4], "LDA": [19.3, 74.8, 103.3], "HSE06": [16.8, 54.2, 247.8]}, "mean_optical_permittivity": {"r²SCAN+rVV10": 4.8, "r²SCAN": 4.75, "PBEsol": 5.26, "LDA": 5.3, "HSE06": 4.43}, "Hill_bulk_and_shear_moduli_GPa": {"r²SCAN+rVV10": [152, 48]}, "gap_eV": {"r²SCAN+rVV10": 4.38, "r²SCAN": 4.4, "PBEsol": 3.53, "LDA": 3.58, "HSE06": 5.53}, "lattice_constants_A": {"r²SCAN+rVV10": [5.265, 5.062, 5.078], "r²SCAN": [5.313, 5.072, 5.095], "PBEsol": [5.248, 5.062, 5.075], "LDA": [5.163, 5.03, 5.029], "HSE06": [5.329, 5.063, 5.091]}, "share_of_Hf_and_Zr_with_eight_bonds_of_those_that_vacancies_allow": {"r²SCAN+rVV10": 0.81, "r²SCAN": 0.69, "PBEsol": 0.81, "LDA": 1.0, "HSE06": 0.54}, "what_explains_them_in_r²SCAN+rVV10": {"volume_per_cation_site_A3": 33.84, "density_g_per_cm3": 8.039, "by_element": {"Sn": {"coordination": 5.7, "bond_A": 2.064, "bader_charge_e": 2.59, "mean_born_charge_e": 4.39, "shift_against_O_pm_per_MV_per_cm": 18.95}, "Hf": {"coordination": 6.2, "bond_A": 2.121, "bader_charge_e": 2.74, "mean_born_charge_e": 5.25, "shift_against_O_pm_per_MV_per_cm": 27.02}, "Zr": {"coordination": 6.3, "bond_A": 2.139, "bader_charge_e": 2.7, "mean_born_charge_e": 5.34, "shift_against_O_pm_per_MV_per_cm": 26.95}, "O": {"coordination": 3.1, "bond_A": 2.118, "bader_charge_e": -1.35, "mean_born_charge_e": -2.56}}, "largest_shear_stress_that_the_held_shape_leaves_GPa": 0.8, "anions'_mean_tetragonal_shift_along_a_b_c_A": [0.33, 0.01, 0.02], "effective_polar_frequency_per_cm": 169, "ions'_part_of_the_permittivity_33": {"linear": 93.4, "between fields of ±1 MV/cm": 547.5}}}, "monoclinic (P2₁/c)": {"mean_static_permittivity": {"r²SCAN+rVV10": 18.8, "r²SCAN": 19.2, "PBEsol": 19.7, "LDA": 18.3, "HSE06": 18.6}, "static_permittivity's_principal_values": {"r²SCAN+rVV10": [15.0, 19.1, 22.4], "r²SCAN": [15.2, 19.6, 22.9], "PBEsol": [15.9, 19.9, 23.2], "LDA": [15.1, 18.7, 21.2], "HSE06": [15.0, 19.0, 22.0]}, "mean_optical_permittivity": {"r²SCAN+rVV10": 4.66, "r²SCAN": 4.63, "PBEsol": 5.1, "LDA": 5.1, "HSE06": 4.34}, "Hill_bulk_and_shear_moduli_GPa": {"r²SCAN+rVV10": [186, 76]}, "gap_eV": {"r²SCAN+rVV10": 3.93, "r²SCAN": 3.97, "PBEsol": 3.18, "LDA": 3.27, "HSE06": 5.12}, "lattice_constants_A": {"r²SCAN+rVV10": [5.34, 5.123, 5.149], "r²SCAN": [5.374, 5.142, 5.143], "PBEsol": [5.322, 5.12, 5.164], "LDA": [5.254, 5.072, 5.139], "HSE06": [5.372, 5.14, 5.125]}, "what_explains_them_in_r²SCAN+rVV10": {"angles_deg": [90.0, 90.0, 98.4], "volume_per_cation_site_A3": 34.84, "density_g_per_cm3": 7.808, "by_element": {"Sn": {"coordination": 6.1, "bond_A": 2.093, "bader_charge_e": 2.6, "mean_born_charge_e": 4.51, "shift_against_O_pm_per_MV_per_cm": 0.68}, "Hf": {"coordination": 6.6, "bond_A": 2.123, "bader_charge_e": 2.73, "mean_born_charge_e": 5.15, "shift_against_O_pm_per_MV_per_cm": 0.57}, "Zr": {"coordination": 6.6, "bond_A": 2.135, "bader_charge_e": 2.69, "mean_born_charge_e": 5.23, "shift_against_O_pm_per_MV_per_cm": 0.56}, "O": {"coordination": 3.3, "bond_A": 2.125, "bader_charge_e": -1.34, "mean_born_charge_e": -2.53}}, "largest_shear_stress_that_the_held_shape_leaves_GPa": 0.5, "effective_polar_frequency_per_cm": 332, "ions'_part_of_the_permittivity_33": {"linear": 14.5, "between fields of ±1 MV/cm": 14.6}}}}, "changes": {"from": "Hf0.5Zr0.5O2, stress-free", "the polar phase's mean static permittivity": {"r²SCAN+rVV10": 0.3, "r²SCAN": 0.1, "PBEsol": 0.3, "LDA": 0.1, "HSE06": 0.9, "methods_agree_on_the_sign": "too close to tell"}, "the polar phase's e33, in C/m²": {"r²SCAN+rVV10": -1.16, "r²SCAN": -1.12, "PBEsol": -1.01, "LDA": -0.71, "HSE06": -1.44, "methods_agree_on_the_sign": "yes"}, "the polar phase's d33 with its plane clamped, in pm/V": {"r²SCAN+rVV10": -3.86, "r²SCAN": -3.69, "PBEsol": -3.46, "LDA": -2.27, "HSE06": -5.0, "methods_agree_on_the_sign": "yes"}, "the tetragonal phase's mean static permittivity": {"r²SCAN+rVV10": 0.7, "r²SCAN": -1.4, "PBEsol": -11.3, "LDA": 19.6, "HSE06": 43.4, "methods_agree_on_the_sign": "no"}, "the monoclinic phase's mean static permittivity": {"r²SCAN+rVV10": 0.3, "r²SCAN": 0.4, "PBEsol": 0.3, "LDA": -0.2, "HSE06": 0.5, "methods_agree_on_the_sign": "too close to tell"}}, "r²SCAN+rVV10_structure_of_the_polar_phase": {"cell_A": [[10.558, 0.0, 0.0], [0.0, 10.054, 0.0], [0.0, 0.0, 10.145]], "fractional_positions": {"Sn": "0.9784 0.9933 0.9954; 0.7735 0.4940 0.7427; 0.5198 0.7494 0.7411; 0.4774 0.4945 0.4914; 0.5171 0.2569 0.2493; 0.2715 0.4971 0.7441", "Hf": "0.9841 0.9917 0.5027; 0.0177 0.7611 0.2509; 0.9885 0.4931 0.4987; 0.0160 0.2589 0.7516; 0.7366 0.7579 0.4962; 0.7358 0.2590 0.5043; 0.5168 0.7598 0.2497; 0.4810 0.4908 0.0039; 0.5163 0.2599 0.7540; 0.2664 0.9921 0.2496; 0.2339 0.7567 0.0027; 0.2336 0.7631 0.5009; 0.2322 0.2561 0.0003", "Zr": "0.0146 0.7575 0.7503; 0.9838 0.4897 0.0023; 0.0146 0.2554 0.2521; 0.7619 0.9911 0.7497; 0.7654 0.9928 0.2501; 0.7325 0.7539 0.9999; 0.7667 0.4922 0.2539; 0.7316 0.2603 0.0025; 0.4833 0.9892 0.9997; 0.4862 0.9930 0.5023; 0.2649 0.9914 0.7558; 0.2615 0.4924 0.2503; 0.2361 0.2552 0.5016", "O": "0.8609 0.8579 0.8748; 0.8847 0.8546 0.6233; 0.8668 0.8551 0.3741; 0.8888 0.8573 0.1241; 0.9313 0.5911 0.8216; 0.8202 0.5911 0.5660; 0.9358 0.5909 0.3212; 0.8141 0.5883 0.0729; 0.8576 0.3576 0.8727; 0.8920 0.3579 0.6236; 0.8647 0.3562 0.3775; 0.8837 0.3544 0.1259; 0.9315 0.0918 0.8196; 0.8172 0.0900 0.5720; 0.9322 0.0899 0.3255; 0.8171 0.0905 0.0717; 0.6079 0.8835 0.8712; 0.6352 0.8872 0.6229; 0.6163 0.8945 0.3743; 0.6365 0.8910 0.1239; 0.6822 0.6521 0.8189; 0.5699 0.6532 0.5651; 0.6842 0.6609 0.3198; 0.5648 0.6576 0.0725; 0.6038 0.3849 0.8869; 0.6463 0.3866 0.6394; 0.6114 0.3925 0.3862; 0.6309 0.3935 0.1342; 0.6791 0.1531 0.8274; 0.5697 0.1586 0.5763; 0.6832 0.1622 0.3240; 0.5679 0.1543 0.0772; 0.3565 0.8597 0.8810; 0.3872 0.8530 0.6305; 0.3657 0.8585 0.3774; 0.3863 0.8541 0.1278; 0.4316 0.5934 0.8229; 0.3180 0.5939 0.5673; 0.4331 0.5923 0.3159; 0.3140 0.5875 0.0719; 0.3563 0.3620 0.8749; 0.3921 0.3603 0.6251; 0.3625 0.3597 0.3764; 0.3850 0.3511 0.1271; 0.4310 0.0940 0.8245; 0.3185 0.0888 0.5740; 0.4320 0.0939 0.3238; 0.3159 0.0889 0.0723; 0.1092 0.8910 0.8821; 0.1347 0.8953 0.6280; 0.1154 0.8960 0.3786; 0.1405 0.8873 0.1310; 0.1808 0.6562 0.8222; 0.0696 0.6600 0.5709; 0.1832 0.6611 0.3245; 0.0662 0.6560 0.0750; 0.1063 0.3865 0.8807; 0.1407 0.3953 0.6308; 0.1142 0.3924 0.3776; 0.1344 0.3881 0.1272; 0.1812 0.1583 0.8229; 0.0672 0.1603 0.5720; 0.1831 0.1583 0.3227; 0.0672 0.1529 0.0726"}}, "notes_on_the_results": {"doubts": ["The polar phase's softest strain has a modulus of 67 GPa in r²SCAN+rVV10, 54 GPa in r²SCAN, 64 GPa in PBEsol, 78 GPa in LDA and 38 GPa in HSE06, so the constants d that involve it are uncertain.", "In r²SCAN and HSE06 the tetragonal cell has distorted with the cell's own period, and only 54 to 69% of the Hf and Zr that could have eight bonds keep them. That can halve its permittivity. The other methods are in a less distorted form.", "The tetragonal phase's ions don't respond linearly to fields of ±1 MV/cm in r²SCAN+rVV10, so its linear values may hold only for much smaller ones.", "The methods disagree widely on the tetragonal phase's mean static permittivity: from 52.1 to 106.3.", "The tetragonal phase's atoms moved further after its cell was relaxed, which leaves a stress of 0.9 GPa in PBEsol."]}, "run_times": ["one phase's search with PET-MAD, and its r²SCAN+rVV10 relaxations in our DFT code, 6 runs (96 atoms): 182 to 977 s each on 8 vCPUs (AMD EPYC).", "r²SCAN+rVV10 relaxations and responses to fields and strains, for 3 phases, in our DFT code (96 atoms): 4,701 s on 16 vCPUs (AMD EPYC).", "the phases relaxed again in r²SCAN, in our DFT code, with steps from PET-MAD (96 atoms): 269 s on 8 vCPUs (AMD EPYC).", "r²SCAN relaxations and responses to fields and strains, for 3 phases, in our DFT code (96 atoms): 2,662 s on 16 vCPUs (AMD EPYC).", "the phases relaxed again in PBEsol, in our DFT code, with steps from PET-MAD (96 atoms): 198 s on 8 vCPUs (AMD EPYC).", "PBEsol relaxations and responses to fields and strains, for 3 phases, in our DFT code (96 atoms): 2,072 s on 16 vCPUs (AMD EPYC).", "the phases relaxed again in LDA, in our DFT code, with steps from PET-MAD (96 atoms): 310 s on 8 vCPUs (AMD EPYC).", "LDA relaxations and responses to fields and strains, for 3 phases, in our DFT code (96 atoms): 1,908 s on 16 vCPUs (AMD EPYC).", "HSE06 relaxations and responses to fields and strains, for 3 phases, in our DFT code (96 atoms): 507 s on one H200."]}